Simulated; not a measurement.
{"material": "amorphous P₀.₅Ti₀.₅O₁.₉₃N₀.₂₁ on GaN", "family": "amorphous insulators on GaN and silicon carbide", "design": {"channel": "GaN", "host": "Ti", "guest": "P", "share": 0.5, "nitrogen": 0.1}, "what": "one periodic stack of amorphous P₀.₅Ti₀.₅O₁.₉₃N₀.₂₁ and GaN(0001), with two interfaces", "formula": "Ga120Ti18H18N128O78P18", "method": "Quenched from the melt with the learned potential PET-MAD, and partly relaxed in r²SCAN with the channel's inner planes held. The barriers use this stack's line-up, HSE06 edges for the channel, and dielectric-dependent PBE0 edges for the vibrating glass. The channel is two mirrored halves, whose backs are capped with hydrogen and face each other across a gap.", "check_against_measurements": {"summary": "Barriers for holes were compared with 18 photoemission values from three groups, mostly of simple oxides on GaN. A change of insulator within one group's values was 0.63 eV off, against 1.03 eV for predicting no change, but among the metal oxides alone it was hardly better than predicting no change. Barriers for electrons failed the same check (1.6 eV off, no better than no change), and oxynitrides, the interface's own dipole and the other properties are unchecked.", "properties": {"barrier for holes": {"bar": "missed, with an error in a change of 0.63 eV, where 0.5 was allowed and predicting no change gives 1.03", "least_change_taken_as_resolved": "0.65 eV"}}, "failed": {"barrier for electrons": "an error in a change of 1.63 eV, against a bar of 0.50 and 1.60 for predicting no change"}}, "known_limit": "Against 12 measured cases on GaN and SiC, ten of this method's conduction edges were within about 0.8 eV, as often high as low. MgO's was about 3 eV too low, and that of an oxide of Al and Ti 1.5 eV too high. So a change in the barrier for electrons between insulators was no better than predicting none.", "caveats": ["By our own rule, a cell is partly crystallised if its cations' strongest Bragg peak is over half a perfect crystal's. Glassy ones have 0.15 to 0.4 of it, and some lie between.", "The hybrid's gaps of these glasses can miss those of real films by about 2 eV either way. Silica's is 9.9 eV against a measured 8.9 (Afanas'ev and Stesmans, 2000), and MgO's barriers on GaN are 2.3 eV for holes and 0.1 for electrons, against a measured 1.2 and 2.8 (Supardan and colleagues, 2019)."], "against_photoemission": "This very pair wasn't compared. In the check's TiO₂ on GaN, the insulator's conduction edge over the channel's valence edge is 0.53 eV above one group's measured value, and the barrier for holes is 0.34 eV above one group's measured value. Nitrogen moves the valence edge, and this design may miss by another amount.", "quench_ps": 14.1, "partly_crystallised": false, "strongest_bragg_peak_of_the_cations": 0.281, "barriers_ev": {"electrons": 1.482, "holes": 0.906}, "r2scan_gap_at_one_k_point_ev": 1.521, "largest_force_left_ev_angstrom": 0.1, "structure_from_learned_potential": {"lattice_angstrom": [[9.567, 5.524, 0.0], [-9.567, 5.524, 0.0], [0.0, 0.0, 47.348]], "sites_fractional": [["Ga", 0.9978, 0.5009, 0.5914], ["Ga", 0.1621, 0.8337, 0.592], ["Ga", 0.9972, 0.9967, 0.591], ["Ga", 0.1668, 0.3335, 0.5921], ["Ga", 0.3315, 0.6635, 0.5929], ["Ga", 0.3354, 0.1667, 0.5934], ["Ga", 0.4964, 0.4989, 0.5929], ["Ga", 0.6664, 0.8345, 0.5908], ["Ga", 0.4992, 0.0063, 0.5937], ["Ga", 0.6682, 0.333, 0.5884], ["Ga", 0.8299, 0.6616, 0.5913], ["Ga", 0.8317, 0.1643, 0.5916], ["N", 0.1672, 0.6677, 0.5799], ["N", 0.3312, 0.9995, 0.579], ["N", 0.1672, 0.1655, 0.5802], ["N", 0.3321, 0.4994, 0.5779], ["N", 0.4968, 0.8353, 0.5809], ["N", 0.4993, 0.3346, 0.579], ["N", 0.6629, 0.6648, 0.5795], ["N", 0.8328, 0.9998, 0.5771], ["N", 0.6666, 0.1636, 0.578], ["N", 0.8346, 0.5007, 0.5761], ["N", 0.9939, 0.8298, 0.5782], ["N", 0.9993, 0.333, 0.5798], ["Ga", 0.167, 0.667, 0.538], ["Ga", 0.3334, 0.0002, 0.5379], ["Ga", 0.1672, 0.1666, 0.5381], ["Ga", 0.3335, 0.5002, 0.5374], ["Ga", 0.4992, 0.8339, 0.5384], ["Ga", 0.4993, 0.3337, 0.5376], ["Ga", 0.6661, 0.666, 0.5378], ["Ga", 0.8335, 0.0001, 0.5369], ["Ga", 0.6667, 0.1654, 0.5372], ["Ga", 0.834, 0.5006, 0.5363], ["Ga", 0.999, 0.8326, 0.5373], ["Ga", 0.9999, 0.3332, 0.5379], ["N", 0.0, 0.5, 0.5242], ["N", 0.1667, 0.8333, 0.5242], ["N", 0.0, 0.0, 0.5242], ["N", 0.1667, 0.3333, 0.5242], ["N", 0.3333, 0.6667, 0.5242], ["N", 0.3333, 0.1667, 0.5242], ["N", 0.5, 0.5, 0.5242], ["N", 0.6667, 0.8333, 0.5242], ["N", 0.5, 0.0, 0.5242], ["N", 0.6667, 0.3333, 0.5242], ["N", 0.8333, 0.6667, 0.5242], ["N", 0.8333, 0.1667, 0.5242], ["Ga", 0.0, 0.5, 0.4829], ["Ga", 0.1667, 0.8333, 0.4829], ["Ga", 0.0, 0.0, 0.4829], ["Ga", 0.1667, 0.3333, 0.4829], ["Ga", 0.3333, 0.6667, 0.4829], ["Ga", 0.3333, 0.1667, 0.4829], ["Ga", 0.5, 0.5, 0.4829], ["Ga", 0.6667, 0.8333, 0.4829], ["Ga", 0.5, 0.0, 0.4829], ["Ga", 0.6667, 0.3333, 0.4829], ["Ga", 0.8333, 0.6667, 0.4829], ["Ga", 0.8333, 0.1667, 0.4829], ["N", 0.1667, 0.6667, 0.4694], ["N", 0.3333, 1.0, 0.4694], ["N", 0.1667, 0.1667, 0.4694], ["N", 0.3333, 0.5, 0.4694], ["N", 0.5, 0.8333, 0.4694], ["N", 0.5, 0.3333, 0.4694], ["N", 0.6667, 0.6667, 0.4694], ["N", 0.8333, 1.0, 0.4694], ["N", 0.6667, 0.1667, 0.4694], ["N", 0.8333, 0.5, 0.4694], ["N", 0.0, 0.8333, 0.4694], ["N", 1.0, 0.3333, 0.4694], ["Ga", 0.1667, 0.6667, 0.428], ["Ga", 0.3333, 1.0, 0.428], ["Ga", 0.1667, 0.1667, 0.428], ["Ga", 0.3333, 0.5, 0.428], ["Ga", 0.5, 0.8333, 0.428], ["Ga", 0.5, 0.3333, 0.428], ["Ga", 0.6667, 0.6667, 0.428], ["Ga", 0.8333, 1.0, 0.428], ["Ga", 0.6667, 0.1667, 0.428], ["Ga", 0.8333, 0.5, 0.428], ["Ga", 0.0, 0.8333, 0.428], ["Ga", 1.0, 0.3333, 0.428], ["N", 0.0, 0.5, 0.4145], ["N", 0.1667, 0.8333, 0.4145], ["N", 0.0, 0.0, 0.4145], ["N", 0.1667, 0.3333, 0.4145], ["N", 0.3333, 0.6667, 0.4145], ["N", 0.3333, 0.1667, 0.4145], ["N", 0.5, 0.5, 0.4145], ["N", 0.6667, 0.8333, 0.4145], ["N", 0.5, 0.0, 0.4145], ["N", 0.6667, 0.3333, 0.4145], ["N", 0.8333, 0.6667, 0.4145], ["N", 0.8333, 0.1667, 0.4145], ["Ga", 0.0, 0.5, 0.3732], ["Ga", 0.1667, 0.8333, 0.3732], ["Ga", 0.0, 0.0, 0.3732], ["Ga", 0.1667, 0.3333, 0.3732], ["Ga", 0.3333, 0.6667, 0.3732], ["Ga", 0.3333, 0.1667, 0.3732], ["Ga", 0.5, 0.5, 0.3732], ["Ga", 0.6667, 0.8333, 0.3732], ["Ga", 0.5, 0.0, 0.3732], ["Ga", 0.6667, 0.3333, 0.3732], ["Ga", 0.8333, 0.6667, 0.3732], ["Ga", 0.8333, 0.1667, 0.3732], ["N", 0.1667, 0.6667, 0.3596], ["N", 0.3333, 1.0, 0.3596], ["N", 0.1667, 0.1667, 0.3596], ["N", 0.3333, 0.5, 0.3596], ["N", 0.5, 0.8333, 0.3596], ["N", 0.5, 0.3333, 0.3596], ["N", 0.6667, 0.6667, 0.3596], ["N", 0.8333, 1.0, 0.3596], ["N", 0.6667, 0.1667, 0.3596], ["N", 0.8333, 0.5, 0.3596], ["N", 0.0, 0.8333, 0.3596], ["N", 1.0, 0.3333, 0.3596], ["H", 0.3333, 1.0, 0.3381], ["H", 0.1667, 0.1667, 0.3381], ["H", 0.3333, 0.5, 0.3381], ["H", 0.5, 0.8333, 0.3381], ["H", 0.6667, 0.6667, 0.3381], ["H", 0.6667, 0.1667, 0.3381], ["H", 0.8333, 0.5, 0.3381], ["H", 0.0, 0.8333, 0.3381], ["H", 1.0, 0.3333, 0.3381], ["Ga", 0.9993, 0.5018, 0.9988], ["Ga", 0.1661, 0.8329, 0.0033], ["Ga", 0.0023, 0.0072, 0.0006], ["Ga", 0.1682, 0.3362, 0.0018], ["Ga", 0.3347, 0.6672, 0.001], ["Ga", 0.3356, 0.1723, 0.0017], ["Ga", 0.4996, 0.5021, 0.0013], ["Ga", 0.6687, 0.8315, 0.9991], ["Ga", 0.4981, 0.9996, 0.9975], ["Ga", 0.6684, 0.3353, 0.9982], ["Ga", 0.8355, 0.6706, 0.0007], ["Ga", 0.8335, 0.1685, 0.9993], ["N", 0.1667, 0.665, 0.0138], ["N", 0.335, 0.0015, 0.0137], ["N", 0.1691, 0.1709, 0.0147], ["N", 0.3347, 0.5026, 0.0155], ["N", 0.5024, 0.8361, 0.0121], ["N", 0.5047, 0.3374, 0.0133], ["N", 0.6678, 0.6656, 0.0142], ["N", 0.8324, 0.0019, 0.0131], ["N", 0.6633, 0.1651, 0.0123], ["N", 0.8341, 0.5021, 0.0132], ["N", 0.0009, 0.8394, 0.0141], ["N", 0.9998, 0.3363, 0.0131], ["Ga", 0.1664, 0.6653, 0.0551], ["Ga", 0.3347, 0.0006, 0.0549], ["Ga", 0.167, 0.1672, 0.0554], ["Ga", 0.3337, 0.5003, 0.0557], ["Ga", 0.5009, 0.8344, 0.0541], ["Ga", 0.5016, 0.3344, 0.0547], ["Ga", 0.6668, 0.6665, 0.055], ["Ga", 0.8329, 0.0003, 0.0545], ["Ga", 0.6658, 0.1662, 0.0539], ["Ga", 0.8333, 0.4999, 0.0544], ["Ga", 0.9996, 0.8344, 0.0553], ["Ga", 0.9997, 0.3339, 0.0545], ["N", 0.0, 0.5, 0.0684], ["N", 0.1667, 0.8333, 0.0684], ["N", 0.0, 0.0, 0.0684], ["N", 0.1667, 0.3333, 0.0684], ["N", 0.3333, 0.6667, 0.0684], ["N", 0.3333, 0.1667, 0.0684], ["N", 0.5, 0.5, 0.0684], ["N", 0.6667, 0.8333, 0.0684], ["N", 0.5, 0.0, 0.0684], ["N", 0.6667, 0.3333, 0.0684], ["N", 0.8333, 0.6667, 0.0684], ["N", 0.8333, 0.1667, 0.0684], ["Ga", 0.0, 0.5, 0.1097], ["Ga", 0.1667, 0.8333, 0.1097], ["Ga", 0.0, 0.0, 0.1097], ["Ga", 0.1667, 0.3333, 0.1097], ["Ga", 0.3333, 0.6667, 0.1097], ["Ga", 0.3333, 0.1667, 0.1097], ["Ga", 0.5, 0.5, 0.1097], ["Ga", 0.6667, 0.8333, 0.1097], ["Ga", 0.5, 0.0, 0.1097], ["Ga", 0.6667, 0.3333, 0.1097], ["Ga", 0.8333, 0.6667, 0.1097], ["Ga", 0.8333, 0.1667, 0.1097], ["N", 0.1667, 0.6667, 0.1232], ["N", 0.3333, 1.0, 0.1232], ["N", 0.1667, 0.1667, 0.1232], ["N", 0.3333, 0.5, 0.1232], ["N", 0.5, 0.8333, 0.1232], ["N", 0.5, 0.3333, 0.1232], ["N", 0.6667, 0.6667, 0.1232], ["N", 0.8333, 1.0, 0.1232], ["N", 0.6667, 0.1667, 0.1232], ["N", 0.8333, 0.5, 0.1232], ["N", 0.0, 0.8333, 0.1232], ["N", 1.0, 0.3333, 0.1232], ["Ga", 0.1667, 0.6667, 0.1646], ["Ga", 0.3333, 1.0, 0.1646], ["Ga", 0.1667, 0.1667, 0.1646], ["Ga", 0.3333, 0.5, 0.1646], ["Ga", 0.5, 0.8333, 0.1646], ["Ga", 0.5, 0.3333, 0.1646], ["Ga", 0.6667, 0.6667, 0.1646], ["Ga", 0.8333, 1.0, 0.1646], ["Ga", 0.6667, 0.1667, 0.1646], ["Ga", 0.8333, 0.5, 0.1646], ["Ga", 0.0, 0.8333, 0.1646], ["Ga", 1.0, 0.3333, 0.1646], ["N", 0.0, 0.5, 0.1781], ["N", 0.1667, 0.8333, 0.1781], ["N", 0.0, 0.0, 0.1781], ["N", 0.1667, 0.3333, 0.1781], ["N", 0.3333, 0.6667, 0.1781], ["N", 0.3333, 0.1667, 0.1781], ["N", 0.5, 0.5, 0.1781], ["N", 0.6667, 0.8333, 0.1781], ["N", 0.5, 0.0, 0.1781], ["N", 0.6667, 0.3333, 0.1781], ["N", 0.8333, 0.6667, 0.1781], ["N", 0.8333, 0.1667, 0.1781], ["Ga", 0.0, 0.5, 0.2194], ["Ga", 0.1667, 0.8333, 0.2194], ["Ga", 0.0, 0.0, 0.2194], ["Ga", 0.1667, 0.3333, 0.2194], ["Ga", 0.3333, 0.6667, 0.2194], ["Ga", 0.3333, 0.1667, 0.2194], ["Ga", 0.5, 0.5, 0.2194], ["Ga", 0.6667, 0.8333, 0.2194], ["Ga", 0.5, 0.0, 0.2194], ["Ga", 0.6667, 0.3333, 0.2194], ["Ga", 0.8333, 0.6667, 0.2194], ["Ga", 0.8333, 0.1667, 0.2194], ["N", 0.1667, 0.6667, 0.2329], ["N", 0.3333, 1.0, 0.2329], ["N", 0.1667, 0.1667, 0.2329], ["N", 0.3333, 0.5, 0.2329], ["N", 0.5, 0.8333, 0.2329], ["N", 0.5, 0.3333, 0.2329], ["N", 0.6667, 0.6667, 0.2329], ["N", 0.8333, 1.0, 0.2329], ["N", 0.6667, 0.1667, 0.2329], ["N", 0.8333, 0.5, 0.2329], ["N", 0.0, 0.8333, 0.2329], ["N", 1.0, 0.3333, 0.2329], ["H", 0.3333, 1.0, 0.2545], ["H", 0.1667, 0.1667, 0.2545], ["H", 0.3333, 0.5, 0.2545], ["H", 0.5, 0.8333, 0.2545], ["H", 0.6667, 0.6667, 0.2545], ["H", 0.6667, 0.1667, 0.2545], ["H", 0.8333, 0.5, 0.2545], ["H", 0.0, 0.8333, 0.2545], ["H", 1.0, 0.3333, 0.2545], ["Ti", 0.9881, 0.7058, 0.8775], ["N", 0.9466, 0.7448, 0.6786], ["O", 0.8032, 0.455, 0.6706], ["Ti", 0.8861, 0.2424, 0.7223], ["Ti", 0.0307, 0.2508, 0.8416], ["Ti", 0.3133, 0.651, 0.768], ["O", 0.3392, 0.6411, 0.9618], ["O", 0.9678, 0.5085, 0.63], ["O", 0.9668, 0.487, 0.7809], ["O", 0.2863, 0.3096, 0.727], ["O", 0.5686, 0.847, 0.9118], ["N", 0.1159, 0.3909, 0.873], ["O", 0.6595, 0.1427, 0.9152], ["O", 0.4869, 0.4845, 0.8341], ["O", 0.3851, 0.8506, 0.8827], ["O", 0.9908, 0.5303, 0.9595], ["O", 0.9593, 0.0757, 0.8505], ["O", 0.3659, 0.1798, 0.6319], ["O", 0.8022, 0.0522, 0.7187], ["N", 0.8794, 0.9302, 0.9204], ["P", 0.6787, 0.5277, 0.7453], ["Ti", 0.0008, 0.6547, 0.7632], ["O", 0.3462, 0.2861, 0.778], ["P", 0.0179, 0.3829, 0.7791], ["O", 0.459, 0.9804, 0.9576], ["O", 0.5335, 0.2355, 0.6719], ["P", 0.2655, 0.8717, 0.8911], ["P", 0.6026, 0.7723, 0.8887], ["O", 0.3434, 0.168, 0.9631], ["N", 0.0011, 0.6013, 0.7199], ["P", 0.908, 0.6767, 0.7081], ["O", 0.3686, 0.6412, 0.8033], ["O", 0.1698, 0.7074, 0.6753], ["P", 0.3246, 0.492, 0.6424], ["O", 0.4592, 0.4956, 0.6321], ["P", 0.1605, 0.6928, 0.7072], ["O", 0.9641, 0.9908, 0.63], ["O", 0.9898, 0.5435, 0.8658], ["O", 0.1969, 0.0472, 0.8017], ["O", 0.6977, 0.8632, 0.6294], ["O", 0.399, 0.5644, 0.7381], ["Ti", 0.8385, 0.8835, 0.8414], ["Ti", 0.788, 0.2867, 0.9378], ["O", 0.318, 0.4835, 0.6753], ["O", 0.8407, 0.1988, 0.9611], ["O", 0.7078, 0.3437, 0.626], ["O", 0.7243, 0.8825, 0.8708], ["P", 0.0476, 0.9545, 0.7868], ["O", 0.9319, 0.9527, 0.8036], ["N", 0.4046, 0.2281, 0.8289], ["O", 0.1636, 0.4481, 0.7657], ["O", 0.7541, 0.2875, 0.7147], ["O", 0.6402, 0.6732, 0.9037], ["P", 0.0252, 0.0396, 0.9323], ["P", 0.4673, 0.3522, 0.8519], ["O", 0.4639, 0.4993, 0.9624], ["P", 0.4354, 0.1159, 0.6507], ["O", 0.1327, 0.8516, 0.6289], ["O", 0.8798, 0.2828, 0.8566], ["O", 0.1885, 0.7092, 0.7685], ["P", 0.2863, 0.2094, 0.809], ["Ti", 0.248, 0.4467, 0.712], ["O", 0.6718, 0.7741, 0.8206], ["O", 0.2187, 0.845, 0.7187], ["O", 0.1231, 0.9784, 0.9286], ["P", 0.3335, 0.5044, 0.9526], ["O", 0.6914, 0.3405, 0.9596], ["Ti", 0.1304, 0.8596, 0.6658], ["O", 0.9174, 0.2592, 0.7598], ["P", 0.7089, 0.9643, 0.6933], ["P", 0.8325, 0.9927, 0.6395], ["O", 0.8978, 0.7688, 0.854], ["Ti", 0.5102, 0.9776, 0.9187], ["Ti", 0.1516, 0.9711, 0.7266], ["O", 0.7996, 0.6024, 0.629], ["O", 0.1938, 0.3604, 0.6311], ["O", 0.125, 0.01, 0.694], ["O", 0.1488, 0.7412, 0.9088], ["O", 0.6186, 0.0118, 0.6813], ["O", 0.8726, 0.7015, 0.9619], ["O", 0.189, 0.2608, 0.8184], ["N", 0.7405, 0.5593, 0.7128], ["O", 0.6395, 0.8102, 0.7032], ["O", 0.0974, 0.1825, 0.9158], ["Ti", 0.7708, 0.7595, 0.9346], ["O", 0.3368, 0.1234, 0.7392], ["O", 0.3414, 0.3252, 0.8733], ["Ti", 0.4976, 0.6506, 0.8296], ["O", 0.0661, 0.0211, 0.7578], ["O", 0.4926, 0.8077, 0.7578], ["O", 0.6515, 0.6443, 0.7561], ["O", 0.6849, 0.7973, 0.9624], ["O", 0.167, 0.8694, 0.8676], ["O", 0.838, 0.1289, 0.6304], ["Ti", 0.2218, 0.3417, 0.8966], ["Ti", 0.5611, 0.7248, 0.7376], ["N", 0.544, 0.3742, 0.7384], ["O", 0.0254, 0.075, 0.9639], ["O", 0.895, 0.6707, 0.9105], ["O", 0.3249, 0.6245, 0.6318], ["O", 0.3253, 0.494, 0.9202], ["O", 0.2451, 0.6268, 0.7178], ["O", 0.0312, 0.8084, 0.7862], ["O", 0.9547, 0.7838, 0.7336], ["O", 0.5119, 0.0642, 0.6311], ["O", 0.3305, 0.9988, 0.6688], ["P", 0.8223, 0.4819, 0.6388], ["O", 0.1653, 0.8261, 0.9639], ["Ti", 0.0147, 0.6844, 0.9424], ["Ti", 0.6628, 0.36, 0.6973], ["Ti", 0.2904, 0.0077, 0.9466], ["O", 0.1979, 0.3775, 0.9635], ["O", 0.7901, 0.5349, 0.765], ["O", 0.9228, 0.3861, 0.9074], ["O", 0.8325, 0.9833, 0.6723], ["P", 0.9726, 0.4022, 0.8768], ["O", 0.4823, 0.6886, 0.8673], ["P", 0.3802, 0.2743, 0.7458], ["N", 0.3542, 0.0119, 0.9099], ["O", 0.0014, 0.3197, 0.8078], ["O", 0.0597, 0.34, 0.707], ["O", 0.5925, 0.3786, 0.8673]]}, "structure_after_r2scan": {"lattice_angstrom": [[9.567, 5.524, 0.0], [-9.567, 5.524, 0.0], [0.0, 0.0, 47.348]], "sites_fractional": [["Ga", 0.9948, 0.4985, 0.5924], ["Ga", 0.1602, 0.8314, 0.5932], ["Ga", 0.9957, 0.9959, 0.5917], ["Ga", 0.1662, 0.333, 0.5926], ["Ga", 0.3307, 0.6621, 0.5936], ["Ga", 0.3325, 0.164, 0.5936], ["Ga", 0.4956, 0.497, 0.5929], ["Ga", 0.6648, 0.8326, 0.5912], ["Ga", 0.4975, 0.005, 0.5941], ["Ga", 0.6659, 0.3317, 0.5885], ["Ga", 0.8293, 0.6615, 0.5918], ["Ga", 0.8304, 0.1621, 0.5925], ["N", 0.1652, 0.665, 0.5805], ["N", 0.3291, 0.997, 0.5793], ["N", 0.1653, 0.1646, 0.5803], ["N", 0.3313, 0.4987, 0.578], ["N", 0.4957, 0.8343, 0.5811], ["N", 0.4963, 0.3317, 0.579], ["N", 0.6621, 0.6637, 0.5795], ["N", 0.8313, 0.9985, 0.5774], ["N", 0.666, 0.1628, 0.5784], ["N", 0.8332, 0.4999, 0.5764], ["N", 0.9935, 0.8297, 0.5786], ["N", 0.9978, 0.3313, 0.5803], ["Ga", 0.1667, 0.6666, 0.5385], ["Ga", 0.3329, 0.9996, 0.5382], ["Ga", 0.1669, 0.1666, 0.5383], ["Ga", 0.3333, 0.5001, 0.5375], ["Ga", 0.4989, 0.8338, 0.5386], ["Ga", 0.4987, 0.3333, 0.5377], ["Ga", 0.6661, 0.6659, 0.5379], ["Ga", 0.8334, 0.0001, 0.5371], ["Ga", 0.6667, 0.1653, 0.5375], ["Ga", 0.8341, 0.5007, 0.5365], ["Ga", 0.9991, 0.8327, 0.5377], ["Ga", 0.9997, 0.3331, 0.5383], ["N", 0.0, 0.5, 0.5242], ["N", 0.1667, 0.8333, 0.5242], ["N", 0.0, 0.0, 0.5242], ["N", 0.1667, 0.3333, 0.5242], ["N", 0.3333, 0.6667, 0.5242], ["N", 0.3333, 0.1667, 0.5242], ["N", 0.5, 0.5, 0.5242], ["N", 0.6667, 0.8333, 0.5242], ["N", 0.5, 0.0, 0.5242], ["N", 0.6667, 0.3333, 0.5242], ["N", 0.8333, 0.6667, 0.5242], ["N", 0.8333, 0.1667, 0.5242], ["Ga", 0.0, 0.5, 0.4829], ["Ga", 0.1667, 0.8333, 0.4829], ["Ga", 0.0, 0.0, 0.4829], ["Ga", 0.1667, 0.3333, 0.4829], ["Ga", 0.3333, 0.6667, 0.4829], ["Ga", 0.3333, 0.1667, 0.4829], ["Ga", 0.5, 0.5, 0.4829], ["Ga", 0.6667, 0.8333, 0.4829], ["Ga", 0.5, 0.0, 0.4829], ["Ga", 0.6667, 0.3333, 0.4829], ["Ga", 0.8333, 0.6667, 0.4829], ["Ga", 0.8333, 0.1667, 0.4829], ["N", 0.1667, 0.6667, 0.4694], ["N", 0.3333, 1.0, 0.4694], ["N", 0.1667, 0.1667, 0.4694], ["N", 0.3333, 0.5, 0.4694], ["N", 0.5, 0.8333, 0.4694], ["N", 0.5, 0.3333, 0.4694], ["N", 0.6667, 0.6667, 0.4694], ["N", 0.8333, 1.0, 0.4694], ["N", 0.6667, 0.1667, 0.4694], ["N", 0.8333, 0.5, 0.4694], ["N", 0.0, 0.8333, 0.4694], ["N", 1.0, 0.3333, 0.4694], ["Ga", 0.1667, 0.6667, 0.428], ["Ga", 0.3333, 1.0, 0.428], ["Ga", 0.1667, 0.1667, 0.428], ["Ga", 0.3333, 0.5, 0.428], ["Ga", 0.5, 0.8333, 0.428], ["Ga", 0.5, 0.3333, 0.428], ["Ga", 0.6667, 0.6667, 0.428], ["Ga", 0.8333, 1.0, 0.428], ["Ga", 0.6667, 0.1667, 0.428], ["Ga", 0.8333, 0.5, 0.428], ["Ga", 0.0, 0.8333, 0.428], ["Ga", 1.0, 0.3333, 0.428], ["N", 0.0, 0.5, 0.4145], ["N", 0.1667, 0.8333, 0.4145], ["N", 0.0, 0.0, 0.4145], ["N", 0.1667, 0.3333, 0.4145], ["N", 0.3333, 0.6667, 0.4145], ["N", 0.3333, 0.1667, 0.4145], ["N", 0.5, 0.5, 0.4145], ["N", 0.6667, 0.8333, 0.4145], ["N", 0.5, 0.0, 0.4145], ["N", 0.6667, 0.3333, 0.4145], ["N", 0.8333, 0.6667, 0.4145], ["N", 0.8333, 0.1667, 0.4145], ["Ga", 0.0, 0.5, 0.3732], ["Ga", 0.1667, 0.8333, 0.3732], ["Ga", 0.0, 0.0, 0.3732], ["Ga", 0.1667, 0.3333, 0.3732], ["Ga", 0.3333, 0.6667, 0.3732], ["Ga", 0.3333, 0.1667, 0.3732], ["Ga", 0.5, 0.5, 0.3732], ["Ga", 0.6667, 0.8333, 0.3732], ["Ga", 0.5, 0.0, 0.3732], ["Ga", 0.6667, 0.3333, 0.3732], ["Ga", 0.8333, 0.6667, 0.3732], ["Ga", 0.8333, 0.1667, 0.3732], ["N", 0.1667, 0.6667, 0.3596], ["N", 0.3333, 1.0, 0.3596], ["N", 0.1667, 0.1667, 0.3596], ["N", 0.3333, 0.5, 0.3596], ["N", 0.5, 0.8333, 0.3596], ["N", 0.5, 0.3333, 0.3596], ["N", 0.6667, 0.6667, 0.3596], ["N", 0.8333, 1.0, 0.3596], ["N", 0.6667, 0.1667, 0.3596], ["N", 0.8333, 0.5, 0.3596], ["N", 0.0, 0.8333, 0.3596], ["N", 1.0, 0.3333, 0.3596], ["H", 0.3333, 1.0, 0.3381], ["H", 0.1667, 0.1667, 0.3381], ["H", 0.3333, 0.5, 0.3381], ["H", 0.5, 0.8333, 0.3381], ["H", 0.6667, 0.6667, 0.3381], ["H", 0.6667, 0.1667, 0.3381], ["H", 0.8333, 0.5, 0.3381], ["H", 0.0, 0.8333, 0.3381], ["H", 1.0, 0.3333, 0.3381], ["Ga", 0.0012, 0.5027, 0.9987], ["Ga", 0.1677, 0.8329, 0.0034], ["Ga", 0.004, 0.0076, 0.0004], ["Ga", 0.1692, 0.3362, 0.0017], ["Ga", 0.3359, 0.6666, 0.0008], ["Ga", 0.3366, 0.1719, 0.0016], ["Ga", 0.5007, 0.5018, 0.0012], ["Ga", 0.6705, 0.8318, 0.9993], ["Ga", 0.4995, 0.9994, 0.9973], ["Ga", 0.6706, 0.3353, 0.9978], ["Ga", 0.8373, 0.6709, 0.0005], ["Ga", 0.8352, 0.1689, 0.9991], ["N", 0.1686, 0.665, 0.0139], ["N", 0.3368, 0.0017, 0.0138], ["N", 0.1705, 0.1714, 0.0147], ["N", 0.3361, 0.5026, 0.0156], ["N", 0.5034, 0.8357, 0.0121], ["N", 0.5063, 0.3373, 0.0131], ["N", 0.6693, 0.6653, 0.0141], ["N", 0.8344, 0.0025, 0.0131], ["N", 0.665, 0.1653, 0.0122], ["N", 0.8358, 0.5025, 0.0131], ["N", 0.0025, 0.8397, 0.0141], ["N", 0.0012, 0.3368, 0.013], ["Ga", 0.1666, 0.6651, 0.055], ["Ga", 0.335, 0.0007, 0.0549], ["Ga", 0.1672, 0.1673, 0.0553], ["Ga", 0.3338, 0.5004, 0.0557], ["Ga", 0.5008, 0.8344, 0.054], ["Ga", 0.5019, 0.3344, 0.0545], ["Ga", 0.667, 0.6664, 0.0549], ["Ga", 0.8332, 0.0005, 0.0544], ["Ga", 0.6659, 0.1662, 0.0537], ["Ga", 0.8334, 0.5, 0.0543], ["Ga", 0.9997, 0.8344, 0.0551], ["Ga", 0.9999, 0.334, 0.0544], ["N", 0.0, 0.5, 0.0684], ["N", 0.1667, 0.8333, 0.0684], ["N", 0.0, 0.0, 0.0684], ["N", 0.1667, 0.3333, 0.0684], ["N", 0.3333, 0.6667, 0.0684], ["N", 0.3333, 0.1667, 0.0684], ["N", 0.5, 0.5, 0.0684], ["N", 0.6667, 0.8333, 0.0684], ["N", 0.5, 0.0, 0.0684], ["N", 0.6667, 0.3333, 0.0684], ["N", 0.8333, 0.6667, 0.0684], ["N", 0.8333, 0.1667, 0.0684], ["Ga", 0.0, 0.5, 0.1097], ["Ga", 0.1667, 0.8333, 0.1097], ["Ga", 0.0, 0.0, 0.1097], ["Ga", 0.1667, 0.3333, 0.1097], ["Ga", 0.3333, 0.6667, 0.1097], ["Ga", 0.3333, 0.1667, 0.1097], ["Ga", 0.5, 0.5, 0.1097], ["Ga", 0.6667, 0.8333, 0.1097], ["Ga", 0.5, 0.0, 0.1097], ["Ga", 0.6667, 0.3333, 0.1097], ["Ga", 0.8333, 0.6667, 0.1097], ["Ga", 0.8333, 0.1667, 0.1097], ["N", 0.1667, 0.6667, 0.1232], ["N", 0.3333, 1.0, 0.1232], ["N", 0.1667, 0.1667, 0.1232], ["N", 0.3333, 0.5, 0.1232], ["N", 0.5, 0.8333, 0.1232], ["N", 0.5, 0.3333, 0.1232], ["N", 0.6667, 0.6667, 0.1232], ["N", 0.8333, 1.0, 0.1232], ["N", 0.6667, 0.1667, 0.1232], ["N", 0.8333, 0.5, 0.1232], ["N", 0.0, 0.8333, 0.1232], ["N", 1.0, 0.3333, 0.1232], ["Ga", 0.1667, 0.6667, 0.1646], ["Ga", 0.3333, 1.0, 0.1646], ["Ga", 0.1667, 0.1667, 0.1646], ["Ga", 0.3333, 0.5, 0.1646], ["Ga", 0.5, 0.8333, 0.1646], ["Ga", 0.5, 0.3333, 0.1646], ["Ga", 0.6667, 0.6667, 0.1646], ["Ga", 0.8333, 1.0, 0.1646], ["Ga", 0.6667, 0.1667, 0.1646], ["Ga", 0.8333, 0.5, 0.1646], ["Ga", 0.0, 0.8333, 0.1646], ["Ga", 1.0, 0.3333, 0.1646], ["N", 0.0, 0.5, 0.1781], ["N", 0.1667, 0.8333, 0.1781], ["N", 0.0, 0.0, 0.1781], ["N", 0.1667, 0.3333, 0.1781], ["N", 0.3333, 0.6667, 0.1781], ["N", 0.3333, 0.1667, 0.1781], ["N", 0.5, 0.5, 0.1781], ["N", 0.6667, 0.8333, 0.1781], ["N", 0.5, 0.0, 0.1781], ["N", 0.6667, 0.3333, 0.1781], ["N", 0.8333, 0.6667, 0.1781], ["N", 0.8333, 0.1667, 0.1781], ["Ga", 0.0, 0.5, 0.2194], ["Ga", 0.1667, 0.8333, 0.2194], ["Ga", 0.0, 0.0, 0.2194], ["Ga", 0.1667, 0.3333, 0.2194], ["Ga", 0.3333, 0.6667, 0.2194], ["Ga", 0.3333, 0.1667, 0.2194], ["Ga", 0.5, 0.5, 0.2194], ["Ga", 0.6667, 0.8333, 0.2194], ["Ga", 0.5, 0.0, 0.2194], ["Ga", 0.6667, 0.3333, 0.2194], ["Ga", 0.8333, 0.6667, 0.2194], ["Ga", 0.8333, 0.1667, 0.2194], ["N", 0.1667, 0.6667, 0.2329], ["N", 0.3333, 1.0, 0.2329], ["N", 0.1667, 0.1667, 0.2329], ["N", 0.3333, 0.5, 0.2329], ["N", 0.5, 0.8333, 0.2329], ["N", 0.5, 0.3333, 0.2329], ["N", 0.6667, 0.6667, 0.2329], ["N", 0.8333, 1.0, 0.2329], ["N", 0.6667, 0.1667, 0.2329], ["N", 0.8333, 0.5, 0.2329], ["N", 0.0, 0.8333, 0.2329], ["N", 1.0, 0.3333, 0.2329], ["H", 0.3333, 1.0, 0.2545], ["H", 0.1667, 0.1667, 0.2545], ["H", 0.3333, 0.5, 0.2545], ["H", 0.5, 0.8333, 0.2545], ["H", 0.6667, 0.6667, 0.2545], ["H", 0.6667, 0.1667, 0.2545], ["H", 0.8333, 0.5, 0.2545], ["H", 0.0, 0.8333, 0.2545], ["H", 1.0, 0.3333, 0.2545], ["Ti", 0.9927, 0.7041, 0.8773], ["N", 0.9467, 0.7305, 0.6816], ["O", 0.7891, 0.4538, 0.6709], ["Ti", 0.8876, 0.2538, 0.7209], ["Ti", 0.0224, 0.2383, 0.8406], ["Ti", 0.311, 0.6316, 0.7699], ["O", 0.3394, 0.6382, 0.9617], ["O", 0.9531, 0.4936, 0.6307], ["O", 0.9807, 0.4899, 0.7906], ["O", 0.2871, 0.2986, 0.7271], ["O", 0.5595, 0.8358, 0.9128], ["N", 0.1182, 0.3821, 0.8722], ["O", 0.6639, 0.1399, 0.9149], ["O", 0.4993, 0.4781, 0.8358], ["O", 0.3906, 0.8557, 0.881], ["O", 0.9956, 0.5323, 0.9594], ["O", 0.9534, 0.0672, 0.8516], ["O", 0.3485, 0.1631, 0.6323], ["O", 0.8112, 0.0639, 0.7185], ["N", 0.8816, 0.9281, 0.9205], ["P", 0.6783, 0.5069, 0.7479], ["Ti", 0.0036, 0.6426, 0.7666], ["O", 0.3402, 0.2759, 0.7785], ["P", 0.0065, 0.3734, 0.7811], ["O", 0.4616, 0.9801, 0.9575], ["O", 0.5178, 0.2272, 0.6721], ["P", 0.2704, 0.8735, 0.8905], ["P", 0.5968, 0.763, 0.8897], ["O", 0.3428, 0.1648, 0.9632], ["N", 0.9996, 0.5818, 0.7221], ["P", 0.9072, 0.6594, 0.7108], ["O", 0.3578, 0.6172, 0.8054], ["O", 0.1649, 0.6887, 0.6766], ["P", 0.3278, 0.4905, 0.6427], ["O", 0.4599, 0.4906, 0.6318], ["P", 0.158, 0.6765, 0.7086], ["O", 0.9613, 0.9894, 0.6305], ["O", 0.001, 0.5447, 0.8662], ["O", 0.1908, 0.0401, 0.8034], ["O", 0.6952, 0.8567, 0.6299], ["O", 0.3983, 0.5511, 0.7401], ["Ti", 0.8314, 0.8742, 0.8424], ["Ti", 0.7919, 0.2846, 0.9372], ["O", 0.3265, 0.4825, 0.6755], ["O", 0.8446, 0.1982, 0.9609], ["O", 0.6906, 0.3463, 0.6264], ["O", 0.7164, 0.8746, 0.8719], ["P", 0.0436, 0.943, 0.7883], ["O", 0.9255, 0.9385, 0.8046], ["N", 0.4042, 0.2202, 0.829], ["O", 0.1524, 0.4318, 0.7679], ["O", 0.7392, 0.2708, 0.7107], ["O", 0.6396, 0.6681, 0.905], ["P", 0.029, 0.0355, 0.9323], ["P", 0.4719, 0.341, 0.8526], ["O", 0.4646, 0.4978, 0.9625], ["P", 0.4247, 0.1061, 0.651], ["O", 0.1228, 0.834, 0.6301], ["O", 0.8836, 0.2863, 0.8554], ["O", 0.1898, 0.697, 0.769], ["P", 0.2838, 0.2029, 0.8097], ["Ti", 0.252, 0.4394, 0.7121], ["O", 0.6637, 0.7653, 0.822], ["O", 0.2169, 0.8292, 0.7196], ["O", 0.1216, 0.9679, 0.9291], ["P", 0.3339, 0.5017, 0.9524], ["O", 0.6962, 0.3386, 0.9594], ["Ti", 0.1258, 0.8414, 0.6674], ["O", 0.8971, 0.2871, 0.7578], ["P", 0.7115, 0.9564, 0.696], ["P", 0.8279, 0.987, 0.6403], ["O", 0.8939, 0.7624, 0.8549], ["Ti", 0.5127, 0.9766, 0.9182], ["Ti", 0.1481, 0.9535, 0.7284], ["O", 0.8021, 0.6077, 0.6295], ["O", 0.1945, 0.3608, 0.6315], ["O", 0.1217, 0.9914, 0.6957], ["O", 0.1575, 0.7437, 0.9088], ["O", 0.6048, 0.981, 0.6838], ["O", 0.8762, 0.7017, 0.9618], ["O", 0.1909, 0.2583, 0.82], ["N", 0.7389, 0.5471, 0.7156], ["O", 0.6624, 0.8109, 0.7092], ["O", 0.1059, 0.1784, 0.9159], ["Ti", 0.7725, 0.759, 0.9351], ["O", 0.3306, 0.1082, 0.7408], ["O", 0.3466, 0.3179, 0.8739], ["Ti", 0.4931, 0.6359, 0.8312], ["O", 0.0607, 0.0059, 0.759], ["O", 0.4973, 0.7877, 0.762], ["O", 0.6459, 0.6168, 0.7608], ["O", 0.687, 0.7977, 0.9627], ["O", 0.1692, 0.871, 0.8676], ["O", 0.8301, 0.1221, 0.6313], ["Ti", 0.2264, 0.3377, 0.8961], ["Ti", 0.5663, 0.7084, 0.7413], ["N", 0.5416, 0.3563, 0.7397], ["O", 0.0292, 0.0722, 0.9638], ["O", 0.9011, 0.6662, 0.9103], ["O", 0.3308, 0.6247, 0.6324], ["O", 0.3253, 0.4902, 0.92], ["O", 0.2467, 0.6143, 0.7191], ["O", 0.0329, 0.7986, 0.7886], ["O", 0.9561, 0.7652, 0.7367], ["O", 0.5082, 0.0622, 0.6314], ["O", 0.326, 0.9855, 0.6691], ["P", 0.8119, 0.4798, 0.6393], ["O", 0.1699, 0.8246, 0.9644], ["Ti", 0.0203, 0.6859, 0.9421], ["Ti", 0.649, 0.3512, 0.6975], ["Ti", 0.2938, 0.0053, 0.9466], ["O", 0.1991, 0.375, 0.9636], ["O", 0.7913, 0.5089, 0.7665], ["O", 0.9288, 0.3819, 0.9069], ["O", 0.8298, 0.9757, 0.6731], ["P", 0.9789, 0.4003, 0.8763], ["O", 0.4757, 0.6734, 0.869], ["P", 0.3761, 0.26, 0.7466], ["N", 0.3577, 0.0121, 0.9097], ["O", 0.9726, 0.2665, 0.8041], ["O", 0.0658, 0.3387, 0.7069], ["O", 0.5934, 0.3579, 0.8681]]}, "definitions": "The barrier for holes is the channel's valence edge less the insulator's, and that for electrons is the insulator's conduction edge less the channel's. By our own rule, the glass's valence edge passes over one filled level for every 20 anions, which in oxides usually puts it 0.2 to 0.7 eV under the highest, and with nitrogen can put it further. Its conduction edge passes over up to as many empty levels that are spread over fewer than ten atoms.", "run_times": ["r²SCAN and HSE06 on the channel's crystal (4 atoms): 11 s on 16 vCPUs (Intel Xeon).", "melt, quench and vibrations of the glass with PET-MAD, 6 runs (107 atoms): 1,979 to 2,459 s each on 4 vCPUs (AMD EPYC).", "r²SCAN relaxation of the glass in the DFT code, 6 runs (107 atoms): 301 to 857 s each on 16 vCPUs (Intel Xeon).", "levels of the glass in the DFT code, once with HSE06 and twice with dielectric-dependent PBE0, 6 runs (107 atoms): 351 to 871 s each on 16 vCPUs (Intel Xeon).", "melt and quench of the insulator on the channel with PET-MAD, 10 runs (290 atoms): 789 to 1,749 s each on 16 vCPUs (AMD EPYC, Intel Xeon).", "r²SCAN relaxation of the stack in the DFT code, 10 runs (380 atoms): 482 to 1,601 s each on 16 vCPUs (Intel Xeon)."]}